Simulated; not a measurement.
{"formula": "Ca2NF", "space_group": "Fd-3m", "property": "surface energy and band edges", "of": {"face": "(3 1 1)", "terminations": ["half a plane of Ca, with Ca at 0.21 Å, N3F at 0.80 Å, Ca at 1.39 Å, 3 Ca at 1.62 Å and NF3 at 2.30 Å beneath it as cut", "half a plane of Ca, with NF3 at 0.66 Å, 3 Ca at 1.33 Å and Ca at 1.56 Å beneath it as cut"]}, "method": {"name": "r²SCAN on a slab", "program": "dft"}, "notes": ["The cut leaves half of one plane on each side, and a face that ends in a whole plane can have very different values.", "The cut breaks 15.3 Ca–F (2.59 Å) and 9.2 Ca–N (2.38 Å) bonds per nm², for the two new faces together.", "The slab's two sides differ, so its energy and stress are their means, and any pair of numbers is in the order of the terminations.", "The slab is bare and stoichiometric. A learned potential (PET-OMat) chose its cut.", "The remaining notes are on the crystal's structure and ground state.", "The gap in r²SCAN is typically 20 to 30% too narrow, by our tests."], "caution": "Some of these results are doubtful; see the notes after them.", "structure": {"origin_choice": 2, "cell": {"a": 9.93}, "sites": [["Ca", "32e", 0.2396, 0.2396, 0.2396], ["N", "16c", 0, 0, 0], ["F", "16d", 0.5, 0.5, 0.5]], "relaxed_in": "r²SCAN", "starting_structure": "a calculated one from the Open Quantum Materials Database", "slab": {"atoms": 192, "thickness_A": 18.0, "surface_cell": {"a": 12.16, "b": 14.04, "gamma": 73.2}}}, "values": {"mean_surface_energy_J_per_m2": null, "ionisation_energy_eV": null, "electron_affinity_eV": null}, "ground_state": {"method": "r²SCAN", "program": "dft", "energy_above_hull_meV_per_atom": 0, "magnetic_order": "none"}, "notes_on_the_results": {"notes": ["As cut, the slab has an electric field inside, from a polar cut or from charge that passes between its sides, and it wasn't relaxed. Another termination of this face needn't have one. Such a field tilts a slab's levels, and makes its energy depend on its thickness. So its figures are unreliable, and none is given as a value."], "on_the_method": {"known_error": "None applies, since it gives no value."}}, "run_times": {"this_property": ["The learned potential PET-OMat, first guess at the structure, which DFT may not use (16 atoms): 9 s on 4 vCPUs (AMD EPYC).", "The learned potential PET-OMat, screening and relaxations of candidate slabs, 3 runs (at most 128 atoms): from 56 s (1 face) to 3.9 min (7 faces) on 16 vCPUs, summing to 6.4 min.", "r²SCAN relaxation in a fixed cell, 9 runs (cell with vacuum): from 17 s (48 atoms, 9 k-points, 5 steps) to 5.7 min (96 atoms, 18 k-points, 6 steps) on 16 vCPUs (AMD EPYC), summing to 18 min.", "r²SCAN single point, 5 runs: from 10 s (16 atoms, 45 k-points) to 38 s (48 atoms, 9 k-points, cell with vacuum) on 4 vCPUs (AMD EPYC), summing to 1.7 min.", "r²SCAN single point, 22 runs: from 14 s (16 atoms, 99 k-points) to 21 min (192 atoms, 20 k-points, cell with vacuum) on 16 vCPUs (AMD EPYC), summing to 67 min.", "r²SCAN single point with band energies, 3 runs (9 k-points, bands at 10 k-points, cell with vacuum): from 48 s (80 atoms) to 4.7 min (128 atoms) on 16 vCPUs (AMD EPYC), summing to 9.9 min.", "r²SCAN single point with band energies, 2 runs (16 atoms, bands at 1 k-point): 6 s (3×3×3 k-mesh) and 7 s (4×4×4 k-mesh) on 4 vCPUs (AMD EPYC).", "HSE06 single point (16 atoms, 4×4×4 k-mesh): 16 s on 16 vCPUs (AMD EPYC).", "HSE06 single point, 2 runs (cell with vacuum): 8.1 min (48 atoms, 4 k-points) and 23 min (80 atoms, 2 k-points) on 16 vCPUs (AMD EPYC).", "HSE06 single point (80 atoms, 4 k-points, cell with vacuum): 69 min on 32 vCPUs (AMD EPYC).", "HSE06 single point, unfinished (64 atoms, 9 k-points, cell with vacuum): 5.0 h on 16 vCPUs (AMD EPYC).", "Together these used 152 vCPU-hours.", "These runs were for 6 cuts of its faces together."]}}